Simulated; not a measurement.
{"formula": "In2SnS4", "space_group": "Cmcm", "property": "electric field gradients and quadrupole couplings", "method": {"name": "r²SCAN", "program": "dft", "known_error": "In our tests on 74 crystals, 83 quadrupole couplings of various elements lay typically 10% from the measured ones, and within 25% four times in five, though small ones can be far off."}, "notes": ["The gradients are for atoms at rest. Vzz is the tensor's principal value of largest size. A coupling is the size of eQVzz/h, for the isotope's tabulated quadrupole moment Q (Stone, IAEA, INDC(NDS)-0833, 2021). A site's number counts its element's sites in the structure's order.", "Spin–orbit coupling is left out, which can move the gradients at and beside In and Sn. In our tests it moved some heavy elements' by next to nothing, and Bi's in Bi₂Se₃ by over half."], "caution": "The crystal's structure or ground state is in some doubt; see the notes after the results.", "structure": {"cell": {"a": 3.887, "b": 12.636, "c": 12.692}, "sites": [["In", "8f", 0, 0.3586, 0.0647], ["Sn", "4c", 0, 0.0958, 0.25], ["S", "4a", 0, 0, 0], ["S", "4c", 0, 0.447, 0.25], ["S", "8f", 0, 0.2706, 0.6166]], "relaxed_in": "r²SCAN", "starting_structure": "a calculated one from the Alexandria database"}, "values": {"sites": {"In": {"Vzz_1e21_V_per_m2": -6.88, "asymmetry": 0.53, "Vzz_axis": "towards a neighbouring S", "isotope": "115In", "quadrupole_coupling_size_MHz": 128, "highest_NQR_line_MHz": 20.9}, "Sn": {"Vzz_1e21_V_per_m2": 14.3, "asymmetry": 0.21}, "S1": {"Vzz_1e21_V_per_m2": -7.77, "asymmetry": 0.27, "isotope": "33S", "quadrupole_coupling_size_MHz": 13.0, "highest_NQR_line_MHz": 6.6}, "S2": {"Vzz_1e21_V_per_m2": 5.09, "asymmetry": 0.57, "isotope": "33S", "quadrupole_coupling_size_MHz": 8.55, "highest_NQR_line_MHz": 4.5}, "S3": {"Vzz_1e21_V_per_m2": -2.81, "asymmetry": 0.23, "isotope": "33S", "quadrupole_coupling_size_MHz": 4.72, "highest_NQR_line_MHz": 2.38}}}, "ground_state": {"method": "r²SCAN", "program": "dft", "energy_above_hull_meV_per_atom": 50, "magnetic_order": "none"}, "notes_on_the_results": {"notes": ["By Löwdin's projections, In's p orbital along the axis of Vzz holds 0.54 electrons, and the two across it 0.50 each on average. These counts move charge from anions to cations, so they compare only between sites with like neighbours, and to about 0.03 electron. In our tests an imbalance of under 0.2 electron followed the gradient poorly.", "The remaining notes are on the crystal's structure and ground state.", "Another structure of this formula, one built by analogy with a form of PbIn₂S₄, in space group Pnma, lies 28 meV per atom below the crystal.", "In r²SCAN, a gap as narrow as this crystal's is often half the real one, or less."]}, "run_times": {"this_property": ["r²SCAN single point with electric field gradients (14 atoms, 180 k-points): 18 s on 4 vCPUs (AMD EPYC).", "r²SCAN single point (14 atoms, 180 k-points): 27 s on 4 vCPUs (AMD EPYC).", "Together these used 3.0 vCPU-minutes."]}}